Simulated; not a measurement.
{"formula": "Ni3S4", "space_group": "Fd-3m", "property": "the formation energy and the cohesive energy", "method": {"name": "the RPA on formation and cohesion, starting from the crystal as relaxed in r²SCAN", "program": "VASP 6.6.1", "as_run": ["VASP calculated the energy by the RPA, with exact exchange, on r²SCAN's orbitals, for the structure that r²SCAN relaxed, and moved no atom."], "by_quantity": ["formation energy, cohesive energy: RPA"], "in_general": "Exact exchange plus correlation in the random-phase approximation (RPA), on r²SCAN's orbitals, for the relaxed crystal, its elements and most free atoms, without vibrations. It takes metals and magnets. In our tests it missed 41 measured formation enthalpies by 0.05 eV per atom on average, and r²SCAN by 0.07. Twelve light insulators' cohesive energies were 0.1 to 0.4 eV per atom below the measurements in Goldzak et al. (2022). VASP gives the exchange and correlation energies. In a second check, our DFT code repeats them for the crystal and most elements, but no free atom. Our own scripts combine and extrapolate runs with several cutoffs, k-meshes, boxes and frozen cores.", "caveats": ["In our two tests on magnetic alloys the RPA was no surer than r²SCAN: both came within 0.02 eV per atom of CoPt's measured formation enthalpy, and bound FePt about 0.1 too strongly.", "The error is judged from the changes with the k-mesh and from tests against a second program. The cohesive energy's error also has an allowance for the free atoms, which is largest, and partly a guess, for an open d shell. Both errors leave out the RPA's own error.", "The ground state's runs didn't search the filling of the open d or f shell, so a state of lower energy, perhaps with a gap, may have been missed.", "The RPA's orbitals, r²SCAN's and not PBEsol's, were chosen here partly because they matched measured energies and volumes slightly better, in tests that may have included this crystal."]}, "notes": ["VASP calculated the energy by the RPA, with exact exchange, on r²SCAN's orbitals, for the structure that r²SCAN relaxed, and moved no atom.", "In our two tests on magnetic alloys the RPA was no surer than r²SCAN: both came within 0.02 eV per atom of CoPt's measured formation enthalpy, and bound FePt about 0.1 too strongly.", "The error is judged from the changes with the k-mesh and from tests against a second program. The cohesive energy's error also has an allowance for the free atoms, which is largest, and partly a guess, for an open d shell. Both errors leave out the RPA's own error. The calculations went as far as 64 k-points for Ni₃S₄, with reduced cutoffs on the finest mesh."], "structure": {"origin_choice": 2, "cell": {"a": 9.42}, "sites": [["Ni", "8a", 0.125, 0.125, 0.125], ["Ni", "16d", 0.5, 0.5, 0.5], ["S", "32e", 0.2582, 0.2582, 0.2582]], "relaxed_in": "r²SCAN", "starting_structure": "a measured one from the Crystallography Open Database"}, "values": {"formation_energy_by_the_RPA_in_eV_per_atom": -0.39, "cohesive_energy_by_the_RPA_in_eV_per_atom": 3.78}, "notes_on_the_results": {"notes": ["Formation energy by the RPA: −0.39 ± 0.04 eV per atom, from ferromagnetic fcc Ni (space group Fm-3m) and orthorhombic S₈ (space group Fddd), whose energies were found beforehand. r²SCAN makes the moments of metallic Ni too large, so the magnetic part of its energy is the RPA's on PBEsol's orbitals, which in VASP changes the metal's energy by only 0.001 eV for each Ni atom. That form of S is over our size limit for this set-up of the RPA, so its energy is taken as that of rhombohedral S₆ (space group R-3), less the 40 meV per atom by which r²SCAN+rVV10 puts that above it. Solid Ni and S are as r²SCAN+rVV10 relaxed them.", "r²SCAN itself gives a formation energy of −0.484 eV per atom.", "Cohesive energy by the RPA: 3.78 ± 0.27 eV per atom, from free atoms, without zero-point motion. For comparison, it gives 4.3 ± 0.6 for ferromagnetic fcc Ni and 2.73 for orthorhombic S₈, in eV per atom.", "r²SCAN itself gives a cohesive energy of 4.17 eV per atom. On the same structure as the RPA, exact exchange alone gives −0.9 eV per atom, so that without correlation the crystal wouldn't be bound.", "Ni₃S₄ was run with spin, in the magnetic order that it was relaxed in, and r²SCAN's orbitals give it up to 0.5 μB on an atom."], "on_the_method": {"uncertainty_of_the_calculation": {"formation energy": "0.04 eV per atom", "cohesive energy": "0.27 eV per atom"}}}, "run_times": {"this_calculation": ["Choice of k-meshes: 1 s on 4 vCPUs (AMD EPYC).", "VASP, r²SCAN ground state, 2 runs (14 atoms, spin-polarised): 1.7 min (2×2×2 k-mesh) and 15 min (864 k-points) on 16 vCPUs (Intel Xeon).", "VASP, RPA@r²SCAN total energy with its ground state (14 atoms, 2×2×2 k-mesh, 460 eV cutoff, all bands, 307 eV response cutoff, spin-polarised): 2.3 h on 32 vCPUs (AMD EPYC).", "VASP, RPA@r²SCAN total energy at reduced cutoffs with its ground state, 3 runs (14 atoms, 380 eV cutoff, bands to 220 eV, 150 eV response cutoff, spin-polarised): from 9.0 min (2×2×2 k-mesh) to 2.7 h (4×4×4 k-mesh) on 32 vCPUs (AMD EPYC), summing to 3.6 h.", "Together these used 193 vCPU-hours."]}}